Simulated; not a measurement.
{"title": "Ca dissolved in ZrSi₂", "series": ["Ca in silicides, on a metal's site", "Ca in silicides, on a non-metal's site", "Guests in ZrSi₂, on the Si site", "Guests in ZrSi₂, on the Zr site"], "method": "Plane-wave PAW DFT in our DFT code, in a neutral periodic cell of the ideal crystal, of fixed size, at 0 K, with no zero-point energy or spin–orbit coupling. The learned potential PET-MAD-S 1.6 proposed starting structures, and gives none of the values. r²SCAN relaxed them with quicker settings: a 2×2×2 k-mesh, a smearing of 0.2 eV, coarser grids, larger cores for a host's late metals, and plane waves that fade out around 390 eV. r²SCAN's energies are single points at those structures, on a 5×5×5 mesh (interpolated from a coarser one) with that cutoff at 390 eV and a search for lower electronic and magnetic states, and are extrapolated from a smearing of 0.1 eV to none. PBEsol, RPBE and optB86b-vdW gave single points on the coarse mesh, with spin only where r²SCAN has moments and with those structures stretched to each one's own lattice, and take r²SCAN's correction for the mesh.", "definitions": "A solution energy is that of putting one guest atom in the crystal, and is positive where that costs energy. The guest comes from face-centred cubic Ca. A removed host atom goes to a reservoir at either of two limits. Each is where the host meets that pure element (hexagonal close-packed Zr; diamond-cubic Si) or, if that comes first, where the other element's vacancies cost nothing. Each method has its own limits, which are named as in r²SCAN. These are outer bounds, which ignore antisites, the host's other compounds and any that the guest would form. A relaxation volume is by how much the defect would swell the crystal at a fixed shape (which the bulk modulus also assumes), from the cell's pressure. The strain energy is roughly what that swelling would take off the solution energy, and hasn't been taken off. A route's highest saddle includes the making of any vacancy, and so is its activation energy in equilibrium, along its easiest direction. Routes and sites that aren't listed aren't compared, and may be lower.", "known_errors": "These solution energies haven't been checked against measurements. In compounds, activation energies were on average 51% off the measured ones, and 9 of 10 were too high. That misses our mark for the values. In tests, a final mesh 1.6 times as dense moved 9 solution energies by 0.03 eV on average (0.9% of their size, and 0.06 eV at most). Cells of twice the size moved 15 solution energies by 0.05 eV on average (1.4% of their size, and 0.19 eV at most). VASP in our DFT code's place moved 9 solution energies by 0.01 eV on average (0.3% of their size, and 0.03 eV at most).", "host": {"name": "ZrSi₂", "structure": "ZrSi₂ type (C49)", "space_group": "Cmcm (63)", "r²SCAN lattice constants, Å": [3.688, 14.868, 3.666], "r²SCAN bulk modulus, GPa": 133, "supercell": "120 sites, at least 13.93 Å from their images", "formation energy, eV per atom": {"r²SCAN": -0.66, "PBEsol": -0.76, "RPBE": -0.63, "optB86b-vdW": -0.67}, "r²SCAN mean Bader charges, e": {"Zr": 1.44, "Si": -0.72}, "r²SCAN chemical potentials, in eV from the pure elements'": {"Zr-rich (where Si vacancies cost nothing)": {"Zr": -0.4, "Si": -0.79}, "Si-rich": {"Zr": -1.99, "Si": 0.0}}}, "sites": {"on the Zr site": {"solution energy, eV": {"against pure Zr": {"r²SCAN": 1.73, "PBEsol": 1.77, "RPBE": 1.81, "optB86b-vdW": 1.53}, "Zr-rich (where Si vacancies cost nothing)": {"r²SCAN": 1.33, "PBEsol": 1.77, "RPBE": 1.59, "optB86b-vdW": 1.53}, "Si-rich": {"r²SCAN": -0.26, "PBEsol": -0.51, "RPBE": -0.07, "optB86b-vdW": -0.48}}, "agreement": "r²SCAN, PBEsol, RPBE and optB86b-vdW put its value against pure Zr from 1.53 to 1.81 eV, a spread of 16% of r²SCAN's value.", "in r²SCAN": {"guest's nearest atoms' distances, Å": {"Si": [2.76, 2.76, 2.76, 2.76, 2.88, 2.88, 2.88, 2.88, 2.98, 2.98]}, "guest's Bader charge, e": 1.18, "guest's Bader volume, Å³": 11.4, "guest's moment, μB": 0.0, "relaxation volume, Å³": 7.5, "those distances in the perfect crystal, Å": {"Si": [2.72, 2.72, 2.72, 2.72, 2.82, 2.82, 2.82, 2.82, 2.98, 2.98]}, "guest's distance from the site, Å": 0.03, "largest move of a host atom, Å": 0.06, "strain energy of the fixed cell, eV": 0.01, "atoms around the guest (x y z from it, Å)": "Si 1.87 0.82 1.86; Si -1.87 0.82 1.86; Si -1.87 0.82 -1.86; Si 1.87 0.82 -1.86; Si -1.86 -2.20 0.00; Si 1.86 -2.20 0.00; Si 0.00 -2.21 1.85; Si 0.00 -2.21 -1.85; Si -1.87 2.32 0.00; Si 1.87 2.32 0.00"}}, "on the Si site": {"solution energy, eV": {"against pure Si": {"r²SCAN": 2.07, "PBEsol": 2.26, "RPBE": 2.19, "optB86b-vdW": 1.98}, "Zr-rich (where Si vacancies cost nothing)": {"r²SCAN": 1.28, "PBEsol": 1.12, "RPBE": 1.36, "optB86b-vdW": 0.98}, "Si-rich": {"r²SCAN": 2.07, "PBEsol": 2.26, "RPBE": 2.19, "optB86b-vdW": 1.98}}, "agreement": "r²SCAN, PBEsol, RPBE and optB86b-vdW put its value against pure Si from 1.98 to 2.26 eV, a spread of 14% of r²SCAN's value.", "in r²SCAN": {"guest's nearest atoms' distances, Å": {"Si": [2.78, 2.78, 2.78, 2.78, 3.36, 3.36, 3.4, 3.4], "Zr": [2.98, 2.98, 2.99, 2.99]}, "guest's Bader charge, e": 1.2, "guest's Bader volume, Å³": 12.1, "guest's moment, μB": 0.0, "relaxation volume, Å³": 15.1, "those distances in the perfect crystal, Å": {"Si": [2.6, 2.6, 2.6, 2.6], "Zr": [2.82, 2.82, 2.82, 2.82]}, "guest's distance from the site, Å": 0.02, "largest move of a host atom, Å": 0.18, "strain energy of the fixed cell, eV": 0.05, "atoms around the guest (x y z from it, Å)": "Si -1.98 0.01 1.95; Si 1.98 0.01 1.95; Si -1.98 0.01 -1.96; Si 1.98 0.01 -1.96; Zr 0.00 -2.23 1.98; Zr 0.00 -2.23 -1.98; Zr 1.98 2.25 0.00; Zr -1.98 2.25 0.00; Si -1.77 -2.85 0.00; Si 1.77 -2.85 0.00; Si 0.00 2.89 -1.79; Si 0.00 2.89 1.79", "each Wyckoff site's energy over the lowest, with the quicker settings, eV": [["4c", 0.23], ["4c", 0.0]]}}}, "compared": {"Zr-rich (where Si vacancies cost nothing)": {"lowest of these sites": {"r²SCAN": "Si site", "PBEsol": "Si site", "RPBE": "Si site", "optB86b-vdW": "Si site"}, "each route's highest saddle over the guest on its lowest site, or in a pair with a vacancy where that lies lower, eV": {"by Si vacancies": {"r²SCAN": 1.75, "PBEsol": 1.74, "RPBE": 1.64, "optB86b-vdW": 1.67}}, "such a pair's depth under the lowest site, with its vacancy paid for and with no clusters, eV": {"on Si sites": {"r²SCAN": 0.96, "PBEsol": 0.99, "RPBE": 0.96, "optB86b-vdW": 0.99}}}, "Si-rich": {"lowest of these sites": {"r²SCAN": "Zr site", "PBEsol": "Zr site", "RPBE": "Zr site", "optB86b-vdW": "Zr site"}, "each route's highest saddle over the guest on its lowest site, eV": {"by Si vacancies": {"r²SCAN": 3.92, "PBEsol": 4.65, "RPBE": 3.77, "optB86b-vdW": 4.14}}}}, "run_times": ["r²SCAN relaxation of the perfect supercell, in our DFT code (120 atoms): 83 s on 16 vCPUs (AMD EPYC).", "r²SCAN single points at the full cutoff, on the fine mesh with a search for lower electronic states, and on the coarse mesh, in our DFT code, 3 runs (120 atoms): 26 to 34 s each on one H100.", "single points in PBEsol, RPBE, optB86b-vdW, in our DFT code, 3 runs (120 atoms): 9 to 10 s each on one H100.", "relaxations of a reference crystal or molecule in each functional, in our DFT code, 8 runs (2 to 8 atoms): 5 to 55 s each on 8 vCPUs (AMD EPYC, Intel Xeon 6975P-C).", "a search for single sites' forms with the learned potential PET-MAD-S 1.6, which only proposes structures, 2 runs (120 atoms): 67 to 150 s each on 4 vCPUs (Intel Xeon).", "r²SCAN relaxations of one site, in our DFT code, 2 runs (120 atoms): 69 to 172 s each on 8 vCPUs (AMD EPYC 9755)."]}